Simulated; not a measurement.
{"formula": "RaPtH3", "space_group": "C2/c", "property": "relaxed structure and formation energy", "method": {"name": "r²SCAN", "program": "our DFT code", "known_error": "On compounds other than oxides and halides in our tests, it missed measured formation enthalpies by 0.06 eV per atom and volumes by 1.6% on average."}, "notes": ["A learned potential took the relaxation's first steps, and DFT finished it. No distortion of lower symmetry was looked for, except any that an order of spins or orbitals brings, so the crystal may be unstable against one.", "The values with spin–orbit coupling rest on a further run, with no atom moved. All the others leave it out. In our tests on six compounds, our DFT code and VASP differed by 0.01 eV per atom on average in the coupling's effect on the formation energy.", "The hull is built from a list of measured and predicted phases of these elements, in the same method. Most of those were relaxed by a learned potential and then loosely by DFT, which in a few left the potential's cell as it was.", "In our tests the cohesive energies of 22 transition metals missed by 0.4 eV per atom on average, and a compound carries its elements' errors in proportion.", "The states at the Fermi level are averaged over about 0.1 eV.", "The formation energy leaves out zero-point energy, which matters with so much hydrogen.", "A label such as H1 counts that element's sites, in the structure's order.", "The formation energy is relative to bcc Ra, fcc Pt and H₂ molecules.", "Our list of phases has no other structure of this formula, so none was compared.", "Nearly all the compounds of Ra from which the hull is built are copies of like elements' compounds, so a missing competing phase is likelier than usual.", "Radium has no stable isotope, so this crystal is radioactive."], "values": {"formation_energy_eV_per_atom": -0.589, "energy_above_hull_meV_per_atom": 44, "cohesive_energy_eV_per_atom": 3.42, "band_gap_eV": 0.0, "states_at_fermi_level_per_eV_per_atom": 0.14, "unenhanced_sommerfeld_coefficient_mJ_per_K2_per_mol_of_atoms": 0.33, "density_g_per_cm3": 8.38, "volume_Å3_per_atom": 16.82, "magnetic_order": "none", "formation_energy_with_spin_orbit_eV_per_atom": -0.577, "band_gap_with_spin_orbit_eV": 0.0, "states_at_fermi_level_with_spin_orbit_per_eV_per_atom": 0.14, "dimensions_of_bonding": 3, "is_polar": false, "nearest_neighbours_Å": {"Pt–H": 1.65, "Ra–H": 2.78}, "neighbours": {"Ra": "9 H at 2.78 to 3.01 Å", "Pt": "4 H (2 at 1.65 and 2 at 1.86 Å) [PtH₄, flat, with angles of 85, 95 and 180°]", "H1": "2 Pt at 1.86 Å (173° apart) and 3 Ra (1 at 2.96 and 2 at 2.97 Å)", "H2": "1 Pt at 1.65 Å and 3 Ra (1 at 2.78, 1 at 2.91 and 1 at 3.01 Å)"}, "shortest_distances_of_other_pairs_Å": {"Ra–Pt": 3.35, "Pt–Pt": 3.72}, "lowest_mixture_of_other_formulas": [{"formula": "RaPtH4", "space_group": "C2/c", "share_of_atoms": 0.9, "formation_energy_eV_per_atom": -0.619, "structure_is_by_analogy": true}, {"formula": "RaPt", "space_group": "P6_3/mmc", "share_of_atoms": 0.1, "formation_energy_eV_per_atom": -0.762, "structure_is_by_analogy": true}], "energy_above_that_mixture_meV_per_atom": 44}, "structure": {"cell": {"a": 5.213, "b": 8.766, "c": 7.437, "beta": 98.28}, "sites": [["Ra", "4e", 0, 0.324, 0.25], ["Pt", "4a", 0, 0, 0], ["H", "4e", 0, 0.9867, 0.25], ["H", "8f", 0.2215, 0.4094, 0.9463]], "relaxed_in": "r²SCAN", "before_relaxation": {"source": "a guess, made by putting other elements into another crystal's structure, with its cell estimated from like compounds, by learned potentials and a fit to DFT's volumes", "space_group": "C2/c", "cell": {"a": 5.171, "b": 9.093, "c": 7.279, "beta": 98.45}, "sites": [["Ra", "4e", 0, 0.3186, 0.25], ["Pt", "4a", 0, 0, 0], ["H", "4e", 0, 0.9823, 0.25], ["H", "8f", 0.2197, 0.4078, 0.9411]]}}, "notes_on_the_results": {"notes": ["Through its 9 H, Ra shares edges with 8 Ra and 6 Pt, and corners with 2 Ra. Through its 4 H, Pt shares edges with 6 Ra, and corners with 2 Pt (Pt–H–Pt 173°).", "The relaxed crystal is itself among the listed phases, one built by analogy with a form of BaPtH₃.", "No moments survive from a start with parallel spins.", "Its electrons could fill whole bands, but these overlap the next by at least 1.21 eV."]}, "run_times": {"relaxation_and_ground_state": ["The learned potential PET-MAD, first guess at the structure, which DFT may not use (10 atoms): 13 s on 4 vCPUs (AMD EPYC).", "Our DFT code, r²SCAN single point, 2 runs (10 atoms): 22 s (192 k-points, light settings) and 46 s (60 k-points, spin-polarised) on 4 vCPUs (Intel Xeon).", "Our DFT code, r²SCAN single point, 2 runs (10 atoms): 9 s (192 k-points, spin-polarised, light settings) and 21 s (600 k-points) on 16 vCPUs (Intel Xeon).", "Our DFT code, r²SCAN relaxation, 2 runs (10 atoms): 64 s (245 k-points, 7 steps) and 66 s (600 k-points, 6 steps) on 16 vCPUs (Intel Xeon).", "Our DFT code, r²SCAN single point with band energies (10 atoms, 288 k-points, bands at 401 k-points): 13 s on 16 vCPUs (AMD EPYC).", "Our DFT code, r²SCAN single point with density of states (10 atoms, 147 k-points, 1,176-point k-mesh for the density of states): 11 s on 16 vCPUs (Intel Xeon).", "Our DFT code, r²SCAN+SOC single point with density of states (10 atoms, 147 k-points, 1,176-point k-mesh for the density of states): 2.9 min on 16 vCPUs (Intel Xeon).", "Together these used 1.7 vCPU-hours."]}}